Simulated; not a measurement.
{"formula": "Tl2Hg(SeO3)2", "space_group": "R-3m", "property": "effective masses", "method": {"name": "r²SCAN without spin–orbit coupling or phonons, as the bare bands' conductivity masses, averaged over each edge's carriers at 300 K", "program": "The DFT code and BoltzTraP2 26.3.1", "known_error": "In our tests against HSE06 with spin–orbit coupling, r²SCAN's mean masses were 8% off for the electrons of 12 semiconductors and 13% off for the holes of nine, which were mostly too light."}, "notes": ["A carrier's mass is the harmonic mean over directions.", "The distance to the next band is the least at one k-point, among the states within 0.1 eV of the edge.", "Spin–orbit coupling on its heavy atoms can change the masses markedly.", "Coordinates of k are in the reciprocal axes of the conventional cell.", "The remaining notes are on the crystal's structure and ground state.", "The gap in r²SCAN is typically 20 to 30% too narrow, by our tests."], "values": {"electron_mass_mₑ": 0.76, "electron_masses_by_direction_mₑ": {"in the ab plane": 0.53, "along c": 5.5}, "electron_density_of_states_mass_mₑ": 1.5, "effective_density_of_conduction_states_at_300_K_per_cm3": 4.6e+19, "conduction_bottom_at": "near k = (0, 0, 0.8)", "distance_to_the_next_conduction_band_eV": 1.19, "hole_mass_mₑ": 1.8, "hole_masses_by_direction_mₑ": {"in the ab plane": 3.6, "along c": 0.93}, "hole_density_of_states_mass_mₑ": 4.0, "effective_density_of_valence_states_at_300_K_per_cm3": 2e+20, "valence_top_at": "Γ", "distance_to_the_next_valence_band_eV": 0.18}, "structure": {"cell": {"a": 5.8, "c": 19.728}, "sites": [["Tl", "6c", 0, 0, 0.1948], ["Hg", "3a", 0, 0, 0], ["Se", "6c", 0, 0, 0.3761], ["O", "18h", 0.1534, 0.8466, 0.587]], "relaxed_in": "r²SCAN", "starting_structure": "a calculated one, made by putting other elements into a structure from the Materials Project or the Crystallography Open Database and relaxing it with the learned potential PET-OMat"}, "ground_state": {"method": "r²SCAN", "program": "dft", "energy_above_hull_meV_per_atom": 7, "magnetic_order": "none"}, "run_times": {"this_property": ["r²SCAN single point with band energies, 2 runs (11 atoms, 4×4×4 k-mesh): 5 s (bands at 32 k-points) and 5 s (bands at 2 k-points) on 4 vCPUs (AMD EPYC).", "r²SCAN single point with band energies, 4 runs (11 atoms, 4×4×4 k-mesh): from 4 s (bands at 154 k-points) to 25 s (bands at 320 k-points) on 16 vCPUs, summing to 51 s.", "BoltzTraP2, band interpolation and Boltzmann transport (11 atoms, 5 bands, 402 irreducible k-points): 7 s on 4 vCPUs (AMD EPYC).", "Together these used 15 vCPU-minutes."]}}